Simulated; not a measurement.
{"formula": "CuMgCr4Se8", "space_group": "F-43m", "property": "lattice thermal conductivity", "of": {"temperature_K": 600}, "method": {"name": "the phonons' Boltzmann equation with three-phonon, four-phonon and isotope scattering but none by electrons or spins, and wave-like tunnelling between branches, on forces from r²SCAN", "program": "The DFT code, phono3py 4.13 and FourPhonon 1.3, with our own scripts for the force constants", "known_error": "In our test on six metals, against the lattice's part in published calculations that have the electrons' scattering, three came within 15% and three were about 2 to 4 times too high, and four carbides and nitrides that we checked for their high values were 4 to 9 times too high."}, "notes": ["The crystal is taken as perfectly ordered, and any mixing of its elements on one kind of site, as in a solid solution, would usually lower the conductivity, and greatly if their masses differ widely.", "The conductivity is a mean over directions, for the perfect lattice as it is at 0 K, whether or not that survives to this temperature.", "The force constants were fitted to the forces in 56 randomly displaced supercells, without the long-range forces of Born charges, which need a gap.", "The forces are those of the ferromagnetic state that was calculated, at 0 K. Heat that the spins carry is left out, and so is their scattering of phonons. That scattering would lower the lattice's part, above all where the spins are disordered.", "In r²SCAN the crystal has no gap, or one of under 0.1 eV. Heat that electrons carry, which is most of a good metal's, is left out, and so is their scattering of phonons. In our test, InAs, InSb and black phosphorus, whose calculated gaps are under 0.1 eV, came within 13% of their measured conductivities. Cu, TiC and θ-TaN came within 15% of the lattice's part in published calculations that have that scattering, but W was 4 times as high. Al was about 2 to 3.5 times as high as published even without it. TiN, HfN, TaC and NbC, which were checked for their high values, were 4 to 9 times as high as published lattice parts.", "The strongest bonds set the cubic forces' share, which says little of a loosely held atom.", "The carriers' medians are weighted by the heat that each mode carries, and that of the free path needn't be the product of the other two. These medians follow whichever modes still carry the heat, so more scattering can raise them.", "Branches are counted from the lowest at each wavevector.", "The phonons' mesh has 729 wavevectors, and a listed mode's share of the heat is that of all its equivalent wavevectors together. The modes nearest Γ also stand for the longer waves that the mesh misses, so their shares, and those of the lowest frequencies, depend on the mesh.", "Tunnelling between branches is in the conductivity, and is left out of the shares of the heat and of the medians.", "An element's sites are numbered in the order in which the structure lists them.", "The heat capacity and the diffusivity too are the vibrations' alone.", "The supercells' electrons are smeared by 0.2 eV, which weakens any anomaly that comes from the Fermi surface.", "Wavevectors q are in the reciprocal axes of the conventional cell.", "The remaining notes are on the crystal's structure and ground state.", "Without a U, r²SCAN can turn an insulating sulfide or selenide with moments into a metal, as r²SCAN did GaV₄S₈ in our tests, though most such metals had no gap in HSE06 either.", "r²SCAN can give a metal moments that are too large, or that the real one lacks, and can choose the wrong order."], "caution": "Some of these results are doubtful; see the notes after them.", "structure": {"cell": {"a": 10.555}, "sites": [["Cu", "4a", 0, 0, 0], ["Mg", "4c", 0.25, 0.25, 0.25], ["Cr", "16e", 0.6263, 0.6263, 0.6263], ["Se", "16e", 0.3872, 0.3872, 0.3872], ["Se", "16e", 0.8674, 0.8674, 0.8674]], "relaxed_in": "r²SCAN", "starting_structure": "a calculated one, made by putting other elements into a structure from the Materials Project or the Crystallography Open Database and relaxing it with the learned potential PET-OMat"}, "values": {"conductivity_W_per_m_K": 3.7, "isotopically_pure_conductivity_W_per_m_K": 3.7, "conductivity_in_100_nm_grains_W_per_m_K": 2.3, "frequency_below_which_heat_is_carried_in_100_nm_grains_cm-1": {"50%": 51, "90%": 107}, "percent_of_heat_by_the_lowest_three_branches_in_100_nm_grains": 78, "lattice_thermal_diffusivity_mm2_per_s": 1.9, "isochoric_heat_capacity_MJ_per_m3_K": 1.94, "heat_carriers": {"median_free_path_nm": 43, "median_speed_km_per_s": 2.1, "median_lifetime_ps": 15, "percent_of_heat_capacity_that_carries_half_the_heat": 0.75}, "frequency_below_which_heat_is_carried_cm-1": {"50%": 38, "90%": 90}, "percent_of_heat_by_frequency_cm-1": {"0 to 20": 17, "20 to 40": 34, "40 to 60": 26, "60 to 80": 10, "80 to 100": 5, "100 to 120": 3, "over 120": 5}, "percent_of_heat_by_branch": {"1": 29, "2": 36, "3": 22, "4": 2, "5": 2, "6": 2, "7 to 42": 8}, "modes_that_carry_the_most_heat": [{"branch": 3, "at": "q = (1/9, 1/9, 1/9)", "equivalent_wavevectors": 8, "frequency_cm-1": 28, "speed_km_per_s": 4.5, "lifetime_ps": 45, "percent_of_heat": 7.4}, {"branch": 1, "at": "q = (1/9, 1/9, 1/9)", "equivalent_wavevectors": 8, "frequency_cm-1": 13, "speed_km_per_s": 2.1, "lifetime_ps": 140, "percent_of_heat": 5.0}, {"branch": 2, "at": "q = (1/9, 1/9, 1/9)", "equivalent_wavevectors": 8, "frequency_cm-1": 13, "speed_km_per_s": 2.1, "lifetime_ps": 140, "percent_of_heat": 5.0}, {"branch": 2, "at": "q = (1/3, 1/9, 1/9)", "equivalent_wavevectors": 24, "frequency_cm-1": 26, "speed_km_per_s": 2.1, "lifetime_ps": 46, "percent_of_heat": 3.5}, {"branch": 1, "at": "q = (2/9, 0, 0)", "equivalent_wavevectors": 6, "frequency_cm-1": 16, "speed_km_per_s": 2.3, "lifetime_ps": 120, "percent_of_heat": 3.5}, {"branch": 2, "at": "q = (2/9, 0, 0)", "equivalent_wavevectors": 6, "frequency_cm-1": 16, "speed_km_per_s": 2.3, "lifetime_ps": 120, "percent_of_heat": 3.5}, {"branch": 3, "at": "q = (1/3, 1/9, 1/9)", "equivalent_wavevectors": 24, "frequency_cm-1": 51, "speed_km_per_s": 4.1, "lifetime_ps": 12, "percent_of_heat": 3.3}, {"branch": 1, "at": "q = (1/3, 1/9, 1/9)", "equivalent_wavevectors": 24, "frequency_cm-1": 26, "speed_km_per_s": 2.3, "lifetime_ps": 37, "percent_of_heat": 3.2}], "heat_capacity_weighted_anharmonic_linewidth_percent_of_frequency": 2.4, "that_linewidth_without_four_phonon_scattering_percent": 1.1, "cubic_forces_at_classical_thermal_displacements_percent_of_harmonic": 26, "four_phonon_percent_of_heat_carrying_phonons_scattering": 12, "tunnelling_percent_of_conductivity": 5}, "ground_state": {"method": "r²SCAN", "program": "dft", "energy_above_hull_meV_per_atom": 16, "magnetic_order": "ferromagnetic"}, "notes_on_the_results": {"notes": ["Its phonons live so long that scattering by electrons, which is left out, may well dominate. So the conductivity may be several times too high, and fall too fast with temperature.", "The conductivity would be 14% higher without four-phonon scattering, and unchanged in the relaxation-time approximation.", "Our own correction for the longest sound waves, which phono3py's mesh samples poorly, gives 13% of the conductivity.", "The grains' walls are taken to scatter every phonon. The conductivity in grains includes 0.20 W/(m K) of tunnelling, which was calculated again with the walls' scattering added to the modes' widths.", "Tunnelling isn't calculated again for the mean values without four-phonon scattering and with one isotope of each element, but is held at 0.20 W/(m K).", "By the fitted force constants, the lowest optical mode at Γ is 93 cm⁻¹, with 74% of its kinetic energy on Se (44% on Se1 and 30% on Se2) and 26% on Cr; and the lowest mode of the waves that double the cell, at L, is 48 cm⁻¹, moving the atoms mostly across the wavevector, with 72% of its kinetic energy on Se (38% on Se1 and 33% on Se2) and 23% on Cr. A mode can be low because its atoms are heavy, so these shares needn't show which atom is held most loosely.", "A separate calculation of its harmonic spectrum, by frozen waves, found no imaginary mode at its own wavevectors.", "The remaining notes are on the crystal's structure and ground state.", "The ground state's Fermi level lies about 0.3 eV below a gap of about 0.8 eV, with 1 hole between them for every 14 atoms."]}, "run_times": {"this_property": ["Drawing of randomly displaced supercells: 1 s on 4 vCPUs (AMD EPYC).", "r²SCAN single point, 60 runs (spin-polarised): from 56 s (42 atoms, 24 k-points) to 2.6 min (70 atoms, 30 k-points) on 16 vCPUs (AMD EPYC), summing to 1.8 h.", "phono3py and FourPhonon, phonon Boltzmann transport with three-phonon scattering and randomly sampled four-phonon processes, after a fit of force constants to given forces (14 atoms, 729 three-phonon q-points): 91 s on 16 vCPUs (AMD EPYC).", "Together these used 29 vCPU-hours."]}}